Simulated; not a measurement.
{"formula": "Hg3PuSe2Cl6", "space_group": "C2/m", "property": "band gap", "method": {"name": "HSE06, without phonons or spin–orbit coupling", "program": "dft", "known_error": "We have no test on such magnets, and in our tests on four magnetic dioxides of actinides HSE06 missed the measured gap by 0.3 eV on average."}, "notes": ["Whether the gap is direct is judged in the zone of the magnetic cell, which is twice as large as the crystal's primitive cell and folds its bands.", "Spin–orbit coupling, which is left out, splits a partly filled f shell, and may change this gap markedly.", "The remaining notes are on the crystal's structure and ground state.", "A partly filled 5f shell has several states in r²SCAN, and a calculation can end in one that is up to 0.1 eV per atom above the lowest, with another gap and another ranking of the magnetic orders.", "r²SCAN puts the filled 5f levels of plutonium too high and the empty ones too low, so the real gap may be much wider than r²SCAN's, as it was by 1.5 to 2 eV in our tests of three dioxides.", "r²SCAN+rVV10 can choose the wrong magnetic order, or give one to a crystal that really has none."], "caution": "The crystal's structure or ground state is in some doubt; see the notes after the results.", "structure": {"cell": {"a": 15.404, "b": 7.568, "c": 6.432, "beta": 115.35}, "sites": [["Hg", "2a", 0, 0, 0], ["Hg", "4e", 0.25, 0.25, 0], ["Pu", "2d", 0, 0.5, 0.5], ["Se", "4i", 0.1814, 0, 0.1473], ["Cl", "4i", 0.4052, 0, 0.05], ["Cl", "8j", 0.1084, 0.2474, 0.476]], "relaxed_in": "r²SCAN+rVV10", "starting_structure": "a calculated one from the Alexandria database"}, "values": {"band_gap_eV": 2.09, "gap_type": "indirect, but nearly direct", "least_direct_gap_eV": 2.1, "band_gap_with_spin_orbit_eV": null}, "ground_state": {"method": "r²SCAN+rVV10", "program": "dft", "energy_above_hull_meV_per_atom": 61, "band_gap_eV": 1.03, "band_gap_with_spin_orbit_eV": 1.05, "magnetic_order": "antiferromagnetic"}, "notes_on_the_results": {"notes": ["HSE06 with spin–orbit coupling isn't set up here for magnets. The change that the coupling makes in r²SCAN+rVV10 would leave a gap of 2.11 eV, but what it does to this partly filled shell there needn't hold in HSE06.", "The remaining notes are on the crystal's structure and ground state.", "The ground state's moments on plutonium are the spins alone, without the orbital moments that spin–orbit coupling brings. The real moments on plutonium, and their order, may be quite different, or they may vanish.", "In its magnetic order, a distortion strains the crystal by up to 1.4% and shifts atoms by up to 0.08 Å, which is averaged out in the structure that is given."]}, "run_times": {"this_property": ["HSE06 single point with band energies, 2 runs (24 atoms, 12 k-points, bands at 6 k-points, spin-polarised): 24 to 35 min each on 32 vCPUs (Intel Xeon).", "PBEsol+U single point, 2 runs (24 atoms, 6 k-points, spin-polarised): 56 to 69 s each on 4 vCPUs (Intel Xeon).", "PBEsol+U search for the lowest filling of the orbitals (24 atoms, 6 k-points, spin-polarised, light settings): 4.5 min on 4 vCPUs (Intel Xeon).", "Together these used 32 vCPU-hours."]}}